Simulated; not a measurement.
{"step": "AlH(N(CH3)2)* → Al(N(CH3)2)* + H*", "face": "Al₃Ti(110)", "about": "Part of a network of reactions for the thermal atomic layer deposition of Al3Ti on itself. The slab was cut from the crystal at rev-vdW-DF2's lattice (a = 3.833, c = 8.610 Å), and is 8.1 Å thick, with its lowest 57% of atoms held and Al outermost. In rev-vdW-DF2 it had the lowest surface energy of 23 endings of 9 low-index faces that aren't polar, each in its smallest cell, at chemical potentials midway between those of the film's equilibria with its two neighbouring solids. In rev-vdW-DF2's tests of this slab with Cl, CO and an adatom, a finer k-mesh than the energies' moved an energy of adsorption by up to 0.03 eV (1.9%), a wider cell (where the site was the same) by 0.007 eV (0.5%), and more held layers by 0.07 eV (4.5%), where the percentages are of those energies' mean size.", "method": "Plane-wave PAW DFT in our DFT code. rev-vdW-DF2 made the structures and vibrations, from starts that learned potentials proposed, and r²SCAN+rVV10, optB88-vdW and RPBE are single points on those structures. optB88-vdW is close kin to rev-vdW-DF2, so their agreement shows little, and RPBE has no dispersion, so it binds large fragments too weakly. A star marks what is adsorbed. Each fragment is alone in its cell on a clean face, where a film that grows is crowded and rough. Energies are electronic, with no zero-point energy unless they say so. The slab is Al66Ti18, with its lowest 48 atoms held, in a cell of 1.40 nm² by 25 Å, with a dipole correction. Its k-mesh is 2×2 shifted for structures and 3×3 shifted for energies, which are extrapolated from a Gaussian smearing of 0.2 eV. Each energy had a search for lower electronic states. rev-vdW-DF2's also tested for a magnet, and the other methods have spin only where it found one. Wavenumbers are with the slab held still, so by the reduced mass the stretch of a bond to one of its atoms is too low, by up to about half where that atom is much the lighter. Reactants and products are each at their lowest found, and apart, from runs that aren't among those timed here. Atoms count as bonded within 1.22 times the sum of their covalent radii plus 0.1 Å, and hollows of different stacking aren't told apart.", "search": "The learned potential PET-MAD began 18 scans and 40 guesses with the bonds half made, and refined the lowest, which it also tried at 24 other places. Another learned potential climbed from 32 copies of the lowest tops. DFT tried 4 of the lowest paths, and a lower one may exist. Moves between sites and conformers are taken to be faster than the step. One calculator jumped between all these structures, which is the likely cause of any warning on its trajectory's energy.", "known_errors": ["Against 15 barriers of small molecules on Ru, Rh, Ir and NiAl, derived from measurements (three are those of functionals that match molecular beams, one of them RPBE), the mean absolute error was 0.41 eV (46% of the mean size) in rev-vdW-DF2, 0.50 (55%) in r²SCAN+rVV10, 0.35 (39%) in optB88-vdW and 0.16 (18%) in RPBE. On average rev-vdW-DF2 put the 7 from the gas 0.56 eV (77%) too low, the 5 splittings on the surface 0.29 eV (31%) too low and the 3 recombinations 0.28 eV (22%) too high. In rev-vdW-DF2, 29 differences between them of over 0.2 eV (0.87 on average) were 58% off, and 86% had the right sign. So rev-vdW-DF2 missed our pass mark (0.2 eV and 25%, with differences under 50% off and 85% right in sign). RPBE met it. Trends between faces are barely tested. No measured case had a halogen, a precursor or a large ligand, or was on Mo or a silicide.", "In all 26 whole reactions that were checked against tabulated enthalpies (of metal halides, carbonyls and RuO₄), all four methods put the way from the gaseous precursor to the film too far uphill, by a mean 1.6 to 1.9 eV a molecule (47% to 57% of the mean size). Their spread doesn't show this error, and how it's shared among the steps is unknown.", "A random 162 steps were searched again on PET-MAD alone, about three times as hard and from another seed. In rev-vdW-DF2 its top was over 0.1 eV lower (about 14% of a typical barrier) in 24, and that much higher in 11. Only 10 of the lower ones were converged saddles that lead to the products, and those were at most 0.5 eV lower.", "As a test of the program alone, VASP made r²SCAN+rVV10 single points on the same structures for 1099 steps of smaller fragments without spin. Its barriers differed from our DFT code's by a mean 0.004 eV (0.6% of their mean size), and by at most 0.03."], "outcome": "The top is a saddle that was converged on DFT's forces, with a negative curvature along its mode. DFT relaxations from its two sides gave the structures before and after it. Those could stop at 0.05 eV/Å, so either may be a shelf and no true minimum.", "top_above_the_reactants_eV": {"rev-vdW-DF2": 0.74, "r²SCAN+rVV10": 0.82, "optB88-vdW": 0.8, "RPBE": 0.81, "range": "0.08 eV, 10% of their mean size (0.08 eV without RPBE)"}, "reaction_energy_eV": {"rev-vdW-DF2": 0.5, "r²SCAN+rVV10": 0.53, "optB88-vdW": 0.56, "RPBE": 0.57, "range": "0.07 eV, 13% of their mean size (0.06 eV without RPBE)", "signs": "agree"}, "rates": {"about": "By transition-state theory, at kT/h over the highest in free energy of the top and the two sides, with no tunnelling, diffusion or count of equivalent paths. Where two fragments meet, a constant is per site, and is to be multiplied by both coverages. The adsorbate's atoms vibrate harmonically on a rigid slab, with imaginary modes and those under 50 cm⁻¹ raised to that, which understates the entropy of what is loosely bound.", "°C": [200, 300, 400], "forward": {"rev-vdW-DF2_zero_point_change_to_the_top_eV": -0.04, "rev-vdW-DF2_prefactor_over_the_top_at_300_°C_per_s": "6.0e+12", "log10_rate_constant_per_s": {"rev-vdW-DF2": [5.4, 6.7, 7.6], "r²SCAN+rVV10": [4.5, 6.0, 7.0], "optB88-vdW": [4.7, 6.1, 7.1], "RPBE": [4.6, 6.0, 7.1], "range": [0.9, 0.7, 0.6], "range_without_RPBE": [0.9, 0.7, 0.6]}}, "backward": {"rev-vdW-DF2_zero_point_change_to_the_top_eV": -0.04, "rev-vdW-DF2_prefactor_over_the_top_at_300_°C_per_s": "8.2e+12", "log10_rate_constant_per_s": {"rev-vdW-DF2": [10.8, 11.2, 11.5], "r²SCAN+rVV10": [10.3, 10.8, 11.2], "optB88-vdW": [10.8, 11.2, 11.5], "RPBE": [10.8, 11.2, 11.5], "range": [0.5, 0.4, 0.3], "range_without_RPBE": [0.5, 0.4, 0.3]}}}, "in_rev-vdW-DF2": {"apart": {"AlH(N(CH3)2)*": "Al to 4 Al and 1 Ti; N to 1 Al", "Al(N(CH3)2)*": "Al to 4 Al and 1 Ti; N to 1 Al", "H*": "H to 2 Al and 1 Ti"}, "along_the_path": {"before": {"eV_against_the_top_on_the_structures_mesh": -0.14, "parting_Al1–H11_Å": 1.76, "bonded": "Al to 3 Al and 1 Ti; N to 1 Al; H to 1 Ti"}, "top": {"eV_against_the_top_on_the_structures_mesh": 0.0, "parting_Al1–H11_Å": 2.33, "bonded": "Al to 3 Al and 1 Ti; N to 1 Al; H to 1 Al and 1 Ti"}, "after": {"eV_against_the_top_on_the_structures_mesh": 0.0, "parting_Al1–H11_Å": 2.56, "bonded": "Al to 3 Al and 1 Ti; N to 1 Al; H to 2 Al and 1 Ti"}}, "at_the_top": {"bonds_to_the_slab_Å": {"Al1–Al(s)": [2.54, 2.67, 2.92], "Al1–Ti(s)": [2.61], "N6–Al(s)": [2.11], "H11–Al(s)": [1.86], "H11–Ti(s)": [1.88]}, "own_bonds_Å": {"Al1–N6": 1.95, "C2–N6": 1.48, "N6–C7": 1.48}, "bader_charge_e": -1.41, "bader_charges_e": {"Al1": 0.34, "C2": 0.28, "N6": -1.51, "C7": 0.3}, "work_function_eV": {"clean": 4.3, "with_it": 3.72}, "d_band_centre_of_the_bonded_atoms_when_clean_eV": 1.23, "largest_move_of_a_slab_atom_Å": 0.44, "wavenumbers_cm-1": "253i 79 99 107 173 190 228 238 248 265 331 404 519 771 885 1018 1073 1094 1131 1203 1207 1382 1408 1417 1436 1436 1452 2891 2893 2954 2958 2962 2978", "structure_Å": "Al1 0.00 0.00 1.12; C2 1.79 -1.53 2.83; H3 2.54 -0.99 2.23; H4 2.17 -2.54 3.04; H5 1.67 -0.99 3.79; N6 0.50 -1.60 2.11; C7 -0.51 -2.22 3.00; H8 -0.61 -1.65 3.94; H9 -0.22 -3.26 3.24; H10 -1.50 -2.24 2.51; H11 -2.08 0.24 0.11; Ti(s) -0.94 -0.22 -1.31; Al(s) 1.83 -0.20 -1.14; Al(s) 0.58 2.31 0.24; Al(s) 0.54 -2.43 0.17; Al(s) -2.17 2.10 -0.03"}}, "run_times": ["a search for a fragment's poses with the learned potential PET-MAD (95 atoms): 536 s on 16 vCPUs (AMD EPYC).", "a search for a step's saddles with the learned potential PET-MAD (95 atoms): 552 s on 16 vCPUs (AMD EPYC).", "rev-vdW-DF2 search for a saddle and its ends in our DFT code, with the learned potential PET-MAD choosing the steps, 2 runs (95 atoms): 320 to 593 s each on 16 vCPUs (AMD EPYC).", "rev-vdW-DF2 relaxation of a slab in our DFT code (84 atoms): 22 s on 16 vCPUs (AMD EPYC).", "rev-vdW-DF2 single point on a slab in our DFT code, with a search for lower electronic states, 3 runs (84 to 95 atoms): 16 to 228 s each on 16 vCPUs (AMD EPYC).", "r²SCAN+rVV10 single point on a slab in our DFT code, with a search for lower electronic states, 2 runs (84 to 95 atoms): 87 to 204 s each on 16 vCPUs (AMD EPYC, Intel Xeon).", "optB88-vdW single point on a slab in our DFT code, with a search for lower electronic states, 2 runs (84 to 95 atoms): 23 to 48 s each on 16 vCPUs (AMD EPYC).", "RPBE single point on a slab in our DFT code, with a search for lower electronic states, 2 runs (84 to 95 atoms): 21 to 26 s each on 16 vCPUs (AMD EPYC).", "searches for saddles and their ends with a learned potential, and not DFT (95 atoms): 25 s on one shared H100.", "rev-vdW-DF2 force constants of an adsorbate by finite differences in our DFT code, 2 runs (95 atoms): 368 to 389 s each on 16 vCPUs (AMD EPYC)."]}